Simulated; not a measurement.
{"material": "amorphous SiO₂/largely crystalline HfO₂ with an oxide layer of Ag, at 10.9×10¹⁴ cations/cm²", "family": "thinner and thicker dipole layers between amorphous silica and largely crystalline hafnia", "design": {"dopant": "Ag", "codopant": null, "share": 50, "cations": 12}, "added_cations_1e14_per_cm2": {"Ag": 10.88}, "method": "Learned potentials made this structure. NEP89 quenched the two films, and PET-MAD relaxed them, and then, with every mass set to 25 u, melted the middle of the stack at 5000 K, held it at 3200 K for 4.5 ps, cooled it to 1400 K in 9 ps and then to 100 K, and relaxed it. r²SCAN at 500 eV (PAW, Γ point, dipole correction) then relaxed it for up to 12 steps, towards 0.12 eV/Å. Atoms tagged 0 stayed where the potentials put them, and those tagged 2 moved as one body. The undoped stacks' and crystalline oxides' values were calculated beforehand in the DFT code, with the same PAW files. A threshold shift is the vacuum step of a blank, which is the same stack with a layer of HfO₂, less this stack's. The blank's layer has as many cations as this one. What HSE06 adds to the blank is taken from a blank with eight. No cell was tested for whether bonds still join the silica to the hafnia.", "check_against_measurements": "At this dose the method failed its check. With La, Al and Y, mean shifts from the blank were 0.37 V off, where predicting no shift gives 0.29, though the three came out in the measured order. From the stack with no layer, which wasn't the check's zero, they were 0.20 V off. The measured values were interpolated or scaled from other doses, and the other elements and quantities are unchecked at this one. No measured shift was compared for Ag.", "limits": "There is no silicon channel, gate metal or fixed charge, and the layer was put at the interface by hand. The potentials have no explicit long-range electrostatics. PET-MAD's energies favour large dipoles more than r²SCAN's do, so it probably exaggerates differences between layers. The slab's free faces can set its gap. The melt's height is fixed by an assumed volume for each oxide, which the added thickness mostly repeats.", "note": "This is one small glass. Its step scatters from glass to glass by 0.6 to 1.2 V, depending on the layer, so only the mean of many is a prediction. A state's shares are as the DFT code divides it among the atoms, and another division would give other shares.", "zero_of_the_shifts": "The blank only adds HfO₂ to HfO₂, which should shift nothing, yet its vacuum step lies 0.41 ± 0.05 V from that of the stack with no layer, for an unknown cause. So the zero of these shifts is unsure by about that much, and those from the blank were mostly more negative than the measured ones.", "threshold_shift_of_all_cells_V": {"mean": -1.134, "standard_error": 0.082, "cells": 111, "mean_from_the_stack_with_no_layer": -0.73}, "left_out_of_the_mean_because": "the gap was under 0.2 eV", "r2SCAN": {"vacuum_step_hafnia_less_silica_eV": -1.171, "slab_gap_eV": 0.116, "highest_filled_state_shares": {"Si": 0.01, "O": 0.45, "Hf": 0.02, "Ag": 0.52}, "lowest_empty_state_shares": {"Si": 0.01, "O": 0.4, "Hf": 0.02, "Ag": 0.58}, "threshold_shift_V": -0.591, "largest_force_left_eV_per_angstrom": 0.047, "dopants": {"Ag": {"effective_coordination_number": 2.46, "oxygen_bond_angstrom": 2.227, "share_of_its_oxygens_on_Si": 0.23, "share_of_its_oxygens_on_Hf": 0.82}}, "Si_O_Si_bridges": 45, "oxygens_on_one_Si": 6, "O_O_bonds": 0}, "structure_from_the_learned_potentials": {"cell_angstrom": [10.5, 10.5, 29.0], "elements": "Si O O Si O O O O O O O O O O Si O O O O Si O Si O Si O O O Si O O Si O Si Si O O O O O Si O O Si Si Si Si Si O O O O O O Si Si O O O Si Si Si Si O O O O O O Si Si O O O O Hf O O Hf Hf O O Hf O O O O O Hf Hf O O Hf Hf O O Hf O O O O O Hf O O O Hf Hf Hf O O Hf O O O Hf O O O O O O O O Hf O Hf Hf Hf Hf O O O O O O O O Hf Hf Hf Hf O O O O Ag Ag Ag Ag Ag Ag Ag O O Ag Ag Ag Ag O O O Ag", "tags": "100111110011010010000000101011011001100100010100000110010011110011111001221221222221111112221121211121212221121212221122112211212111221212221111111111111111111111", "positions_angstrom": [[5.756, 5.62, 9.636], [6.033, 1.217, 6.07], [3.886, 8.082, 8.386], [3.384, 4.673, 11.678], [0.987, 1.728, 11.51], [0.405, 7.016, 11.542], [9.865, 0.59, 9.693], [6.962, 4.723, 10.262], [4.447, 2.524, 7.796], [1.002, 2.716, 5.033], [3.382, 3.06, 12.0], [7.973, 2.894, 11.804], [8.086, 0.843, 7.755], [1.597, 8.024, 9.573], [3.244, 1.565, 8.326], [6.092, 9.52, 7.602], [1.828, 4.925, 11.264], [9.304, 9.105, 7.804], [6.905, 5.936, 5.798], [1.547, 9.244, 5.637], [5.449, 5.414, 8.049], [9.769, 4.477, 8.265], [0.288, 3.91, 7.165], [2.596, 6.413, 5.76], [6.93, 8.311, 12.046], [10.462, 9.365, 5.357], [7.876, 9.448, 9.872], [6.982, 0.121, 6.772], [3.884, 5.386, 13.041], [4.399, 5.19, 10.475], [2.14, 1.703, 5.648], [9.538, 6.195, 16.35], [3.266, 9.501, 13.109], [4.805, 9.402, 8.573], [7.857, 9.764, 5.704], [8.985, 3.467, 9.272], [2.734, 8.375, 11.995], [8.753, 5.523, 7.575], [1.642, 5.239, 5.162], [2.62, 1.731, 11.463], [5.622, 3.816, 5.897], [9.032, 7.354, 5.741], [8.516, 5.862, 6.011], [8.631, 2.094, 13.075], [4.952, 2.414, 6.246], [10.395, 0.551, 11.233], [9.152, 8.893, 6.169], [4.192, 6.049, 5.74], [2.104, 0.169, 5.096], [2.278, 7.878, 5.055], [9.487, 4.816, 5.15], [2.921, 1.758, 9.869], [0.549, 9.609, 11.46], [5.515, 5.344, 6.413], [2.284, 7.912, 8.137], [5.326, 9.487, 10.104], [2.138, 6.531, 7.315], [2.01, 1.713, 7.284], [8.783, 10.266, 8.816], [1.356, 8.262, 11.154], [0.38, 5.542, 10.865], [8.338, 3.999, 10.696], [3.814, 0.082, 8.164], [1.738, 9.137, 7.24], [0.21, 5.402, 9.261], [9.233, 0.741, 12.344], [6.297, 7.146, 9.776], [3.11, 0.474, 12.351], [6.65, 8.578, 10.509], [0.465, 4.179, 5.575], [3.65, 2.209, 5.298], [4.802, 9.254, 13.473], [7.212, 10.106, 23.901], [1.964, 3.095, 23.918], [9.854, 10.304, 17.728], [1.965, 10.1, 23.906], [4.408, 6.592, 23.967], [2.068, 8.456, 19.755], [5.837, 3.095, 22.427], [9.652, 3.099, 23.964], [7.212, 3.102, 23.894], [0.592, 10.1, 22.434], [9.654, 6.602, 23.958], [3.088, 2.873, 19.517], [0.831, 10.051, 20.342], [9.277, 8.458, 18.331], [3.712, 7.442, 16.677], [7.088, 1.501, 19.778], [10.276, 6.696, 18.16], [1.964, 6.602, 23.917], [4.408, 3.09, 23.962], [0.594, 3.101, 22.443], [4.896, 6.707, 18.321], [6.133, 10.299, 20.256], [9.977, 4.85, 22.149], [7.536, 2.14, 16.152], [2.001, 8.348, 21.954], [3.456, 5.41, 18.659], [9.823, 2.814, 13.898], [0.664, 1.555, 18.195], [7.249, 8.349, 21.949], [2.083, 4.635, 19.797], [9.975, 8.351, 22.143], [0.952, 6.604, 20.149], [2.003, 4.852, 21.961], [8.507, 8.35, 23.531], [3.256, 1.342, 23.54], [9.868, 3.025, 18.741], [6.108, 4.863, 18.107], [7.25, 4.858, 21.945], [1.942, 1.249, 19.704], [4.407, 10.092, 23.965], [0.708, 3.07, 20.359], [9.653, 10.1, 23.957], [8.503, 1.35, 23.528], [7.247, 1.351, 21.943], [8.894, 1.021, 19.056], [2.719, 10.213, 18.663], [9.976, 1.353, 22.144], [4.721, 1.343, 22.143], [6.017, 6.504, 20.211], [3.939, 8.029, 19.451], [4.726, 4.846, 22.152], [3.256, 8.342, 23.54], [5.918, 3.119, 20.33], [2.613, 9.211, 16.508], [8.504, 4.85, 23.532], [7.613, 5.446, 16.784], [5.838, 10.096, 22.432], [8.414, 3.241, 20.043], [4.226, 10.35, 16.351], [8.816, 3.378, 17.044], [2.0, 1.355, 21.955], [4.724, 8.344, 22.149], [8.572, 5.631, 18.742], [7.214, 6.601, 23.911], [6.467, 7.072, 16.866], [0.595, 6.601, 22.44], [5.843, 6.596, 22.437], [3.259, 4.843, 23.545], [7.07, 4.789, 19.88], [7.45, 1.638, 14.097], [0.71, 4.659, 18.247], [8.643, 0.478, 16.364], [0.843, 10.182, 16.386], [4.538, 3.056, 17.814], [2.26, 4.114, 16.481], [3.302, 1.691, 15.779], [5.634, 8.439, 15.34], [10.055, 4.659, 14.94], [4.697, 3.92, 15.051], [3.463, 6.373, 14.899], [6.466, 1.769, 17.788], [2.394, 9.298, 14.457], [6.882, 10.152, 13.269], [5.127, 10.109, 18.32], [5.358, 6.981, 12.743], [0.462, 1.353, 15.082], [1.372, 7.97, 17.897], [9.506, 4.874, 11.442], [6.849, 4.074, 15.522], [7.525, 8.498, 19.659]]}, "structure_after_r2SCAN": {"cell_angstrom": [10.5, 10.5, 29.0], "elements": "Si O O Si O O O O O O O O O O Si O O O O Si O Si O Si O O O Si O O Si O Si Si O O O O O Si O O Si Si Si Si Si O O O O O O Si Si O O O Si Si Si Si O O O O O O Si Si O O O O Hf O O Hf Hf O O Hf O O O O O Hf Hf O O Hf Hf O O Hf O O O O O Hf O O O Hf Hf Hf O O Hf O O O Hf O O O O O O O O Hf O Hf Hf Hf Hf O O O O O O O O Hf Hf Hf Hf O O O O Ag Ag Ag Ag Ag Ag Ag O O Ag Ag Ag Ag O O O Ag", "tags": "100111110011010010000000101011011001100100010100000110010011110011111001221221222221111112221121211121212221121212221122112211212111221212221111111111111111111111", "positions_angstrom": [[5.718, 5.643, 9.621], [6.033, 1.217, 6.07], [3.886, 8.082, 8.386], [3.328, 4.679, 11.612], [0.917, 1.738, 11.518], [0.318, 7.003, 11.532], [9.833, 0.604, 9.69], [6.935, 4.768, 10.228], [4.447, 2.524, 7.796], [1.002, 2.716, 5.033], [3.324, 3.076, 11.984], [7.847, 2.813, 11.592], [8.086, 0.843, 7.755], [1.524, 7.997, 9.538], [3.244, 1.565, 8.326], [6.092, 9.52, 7.602], [1.767, 4.923, 11.249], [9.304, 9.105, 7.804], [6.905, 5.936, 5.798], [1.547, 9.244, 5.637], [5.449, 5.414, 8.049], [9.769, 4.477, 8.265], [0.288, 3.91, 7.165], [2.596, 6.413, 5.76], [6.916, 8.293, 12.038], [10.462, 9.365, 5.357], [7.869, 9.434, 9.872], [6.982, 0.121, 6.772], [3.825, 5.42, 12.959], [4.351, 5.184, 10.427], [2.14, 1.703, 5.648], [9.042, 6.379, 16.048], [3.139, 9.51, 12.985], [4.805, 9.402, 8.573], [7.857, 9.764, 5.704], [8.957, 3.453, 9.216], [2.669, 8.354, 11.894], [8.753, 5.523, 7.575], [1.642, 5.239, 5.162], [2.549, 1.758, 11.424], [5.622, 3.816, 5.897], [9.032, 7.354, 5.741], [8.516, 5.862, 6.011], [8.423, 2.094, 12.918], [4.952, 2.414, 6.246], [10.334, 0.552, 11.232], [9.152, 8.893, 6.169], [4.192, 6.049, 5.74], [2.104, 0.169, 5.096], [2.278, 7.878, 5.055], [9.487, 4.816, 5.15], [2.85, 1.801, 9.842], [0.47, 9.599, 11.445], [5.515, 5.344, 6.413], [2.284, 7.912, 8.137], [5.32, 9.505, 10.108], [2.138, 6.531, 7.315], [2.01, 1.713, 7.284], [8.768, 10.261, 8.812], [1.262, 8.247, 11.107], [0.314, 5.528, 10.861], [8.284, 3.992, 10.608], [3.814, 0.082, 8.164], [1.738, 9.137, 7.24], [0.181, 5.403, 9.262], [9.156, 0.738, 12.337], [6.246, 7.165, 9.769], [3.058, 0.48, 12.251], [6.63, 8.581, 10.5], [0.465, 4.179, 5.575], [3.65, 2.209, 5.298], [4.658, 9.26, 13.393], [6.651, 10.3, 23.587], [1.404, 3.289, 23.604], [9.444, 10.477, 17.516], [1.404, 10.294, 23.592], [3.847, 6.786, 23.653], [1.559, 8.635, 19.483], [5.276, 3.289, 22.113], [9.091, 3.293, 23.65], [6.651, 3.297, 23.58], [0.031, 10.295, 22.12], [9.093, 6.796, 23.644], [2.568, 3.076, 19.236], [0.285, 10.239, 19.983], [8.797, 8.642, 18.054], [3.262, 7.555, 16.406], [6.624, 1.698, 19.504], [9.77, 6.878, 17.855], [1.403, 6.796, 23.603], [3.847, 3.284, 23.648], [0.033, 3.296, 22.129], [4.406, 6.856, 18.06], [5.57, 10.512, 19.928], [9.416, 5.044, 21.835], [7.09, 2.299, 15.856], [1.44, 8.542, 21.64], [2.95, 5.562, 18.369], [9.506, 2.923, 13.786], [0.193, 1.763, 17.893], [6.688, 8.544, 21.635], [1.544, 4.85, 19.509], [9.414, 8.545, 21.829], [0.44, 6.794, 19.84], [1.443, 5.047, 21.647], [7.946, 8.544, 23.217], [2.695, 1.537, 23.226], [9.368, 3.217, 18.447], [5.633, 4.999, 17.797], [6.689, 5.052, 21.631], [1.438, 1.458, 19.431], [3.846, 10.287, 23.651], [0.188, 3.273, 20.05], [9.092, 10.294, 23.643], [7.942, 1.544, 23.214], [6.686, 1.545, 21.629], [8.427, 1.215, 18.78], [2.259, 10.422, 18.415], [9.415, 1.548, 21.83], [4.16, 1.538, 21.829], [5.483, 6.675, 19.907], [3.42, 8.221, 19.117], [4.165, 5.04, 21.838], [2.695, 8.536, 23.226], [5.409, 3.298, 19.99], [2.183, 9.31, 16.27], [7.943, 5.044, 23.218], [7.157, 5.577, 16.488], [5.277, 10.29, 22.118], [7.905, 3.419, 19.75], [3.799, 10.465, 16.14], [8.306, 3.588, 16.763], [1.439, 1.549, 21.641], [4.163, 8.538, 21.835], [8.105, 5.795, 18.461], [6.653, 6.796, 23.597], [6.07, 7.246, 16.748], [0.034, 6.795, 22.126], [5.282, 6.79, 22.123], [2.698, 5.038, 23.231], [6.581, 4.983, 19.578], [7.149, 1.705, 13.852], [0.205, 4.851, 17.944], [8.286, 0.704, 16.13], [0.441, 10.339, 16.132], [4.098, 3.186, 17.666], [1.818, 4.364, 16.24], [2.722, 1.818, 15.674], [5.448, 8.523, 15.21], [9.737, 4.85, 14.689], [4.246, 3.926, 14.836], [3.209, 6.483, 14.656], [5.974, 1.87, 17.47], [2.146, 9.342, 14.253], [6.745, 10.145, 13.182], [4.596, 10.43, 18.055], [5.413, 6.932, 12.775], [0.067, 1.476, 14.921], [0.885, 8.154, 17.608], [9.447, 4.824, 11.42], [6.401, 4.207, 15.203], [7.013, 8.703, 19.348]]}, "run_times": ["melt and quench of 2 cells with the learned potential PET-MAD, 64 runs (162 atoms): 2,714 to 6,648 s each on 4 vCPUs (AMD EPYC, Intel Xeon).", "r²SCAN relaxation, 126 runs (162 atoms): 126 to 1,139 s each on 16 vCPUs (AMD EPYC, Intel Xeon).", "HSE06 single point, 3 runs (162 atoms): 479 to 527 s each on 16 vCPUs (AMD EPYC)."]}